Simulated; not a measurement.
{"formula": "Cu2PtTe6", "space_group": "P-31m", "property": "relaxed structure and formation energy", "method": {"name": "r²SCAN+rVV10", "program": "dft", "known_error": "On layered crystals in our tests, it missed measured formation enthalpies by 0.08 eV per atom and volumes by 1.9% on average. Its competing phases and elements may have used any of our builds. Put on one zero, their energies agreed within 0.13 meV per atom in nine of ten, but about one magnetic run in fifty ended in another state."}, "notes": ["A learned potential took the relaxation's first steps, and DFT finished it. No distortion of lower symmetry was looked for, except any that an order of spins or orbitals brings, so the crystal may be unstable against one.", "The values with spin–orbit coupling rest on a further run, with no atom moved. All the others leave it out.", "The hull is built from a list of measured and predicted phases of these elements, in the same method. Most of those were relaxed by a learned potential and then loosely by DFT, which in a few left the potential's cell as it was.", "In our tests the cohesive energies of 22 transition metals missed by 0.4 eV per atom on average, and a compound carries its elements' errors in proportion.", "The states at the Fermi level are averaged over about 0.1 eV.", "The formation energy is relative to fcc Cu, fcc Pt and trigonal Te.", "Our list of phases has no other structure of this formula, so none was compared."], "structure": {"cell": {"a": 6.927, "c": 5.166}, "sites": [["Cu", "2c", "1/3", "2/3", 0], ["Pt", "1a", 0, 0, 0], ["Te", "6k", 0.331, 0, 0.2685]], "relaxed_in": "r²SCAN+rVV10", "before_relaxation": {"source": "a calculated one from the Alexandria database", "space_group": "P-31m", "cell": {"a": 7.007, "c": 5.195}, "sites": [["Cu", "2c", "1/3", "2/3", 0], ["Pt", "1a", 0, 0, 0], ["Te", "6k", 0.3311, 0, 0.2684]]}}, "values": {"formation_energy_eV_per_atom": -0.151, "energy_above_hull_meV_per_atom": 22, "cohesive_energy_eV_per_atom": 3.42, "band_gap_eV": 0.0, "states_at_fermi_level_per_eV_per_atom": 0.4, "unenhanced_sommerfeld_coefficient_mJ_per_K2_per_mol_of_atoms": 0.95, "density_g_per_cm3": 8.41, "volume_Å3_per_atom": 23.85, "magnetic_order": "none", "formation_energy_with_spin_orbit_eV_per_atom": -0.146, "band_gap_with_spin_orbit_eV": 0.0, "states_at_fermi_level_with_spin_orbit_per_eV_per_atom": 0.4, "dimensions_of_bonding": 2, "is_polar": false, "nearest_neighbours_Å": {"Pt–Te": 2.68, "Cu–Te": 2.7}, "neighbours": {"Cu": "6 Te at 2.70 Å [CuTe₆ octahedron, angles 84 to 96°]", "Pt": "6 Te at 2.68 Å [PtTe₆ octahedron, angles 84 to 96°]", "Te": "1 Pt at 2.68 Å and 2 Cu at 2.70 Å"}, "shortest_distances_of_other_pairs_Å": {"Cu–Cu": 4.0, "Cu–Pt": 4.0}, "lowest_mixture_of_other_formulas": [{"formula": "CuTe", "space_group": "Pmmn", "share_of_atoms": 0.444, "formation_energy_eV_per_atom": -0.069, "structure_is_from": "the Materials Project"}, {"formula": "PtTe2", "space_group": "P-3m1", "share_of_atoms": 0.333, "formation_energy_eV_per_atom": -0.427, "structure_is_from": "the Materials Project"}, {"formula": "Te", "share_of_atoms": 0.222}], "energy_above_that_mixture_meV_per_atom": 22}, "notes_on_the_results": {"notes": ["Through its 6 Te, Cu shares edges with 3 Cu and 3 Pt. Through its 6 Te, Pt shares edges with 6 Cu.", "The strongest bonds, judged by their lengths, form layers, and the shortest contact between those is Te–Te at 3.31 Å.", "No lower state came from starting with parallel or opposed spins."]}, "run_times": {"relaxation_and_ground_state": ["The learned potential PET-MAD, first guess at the structure, which DFT may not use (9 atoms): 10 s on 4 vCPUs (Intel Xeon).", "r²SCAN+rVV10 single point, 8 runs (9 atoms): from 10 s (175 k-points, light settings) to 25 s (80 k-points, spin-polarised) on 4 vCPUs (Intel Xeon), summing to 2.1 min.", "r²SCAN+rVV10 single point, 4 runs (18 atoms, spin-polarised, light settings): from 6 s (100 k-points) to 15 s (96 k-points) on 16 vCPUs (AMD EPYC), summing to 40 s.", "r²SCAN+rVV10 relaxation, 2 runs (9 atoms): 13 s (490 k-points, 4 steps) and 17 s (162 k-points, 6 steps) on 16 vCPUs (Intel Xeon).", "r²SCAN+rVV10 single point with band energies (9 atoms, 288 k-points, bands at 157 k-points): 19 s on 16 vCPUs (Intel Xeon).", "r²SCAN+rVV10 single point with density of states (9 atoms, 96 k-points, 768-point k-mesh for the density of states): 5 s on 16 vCPUs (AMD EPYC).", "r²SCAN+rVV10+SOC single point with density of states (9 atoms, 96 k-points, 768-point k-mesh for the density of states): 11 s on 16 vCPUs (AMD EPYC).", "Together these used 37 vCPU-minutes."]}}